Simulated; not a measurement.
{"formula": "SrCaSi", "space_group": "P4/nmm", "property": "band gap", "method": {"name": "HSE06, without phonons or spin–orbit coupling, but for the values that name the coupling", "program": "dft", "known_error": "In our tests on 27 semiconductors to which it gave under 1 eV, HSE06 missed the measured gap by 0.2 eV on average."}, "values": {"band_gap_eV": 0.86, "gap_type": "indirect", "valence_top_at": "Γ", "conduction_bottom_at": "M", "least_direct_gap_eV": 1.09, "least_direct_gap_at": "Γ", "band_gap_with_spin_orbit_eV": 0.85}, "structure": {"origin_choice": 2, "cell": {"a": 4.928, "c": 7.738}, "sites": [["Sr", "2c", 0.25, 0.25, 0.3659], ["Ca", "2a", 0.75, 0.25, 0], ["Si", "2c", 0.25, 0.25, 0.772]], "relaxed_in": "r²SCAN", "starting_structure": "a calculated one from the Alexandria database"}, "ground_state": {"method": "r²SCAN", "program": "dft", "energy_above_hull_meV_per_atom": 52, "band_gap_eV": 0.64, "magnetic_order": "none"}, "notes_on_the_results": {"notes": ["The gap with spin–orbit coupling is HSE06's, less the 0.01 eV that the coupling takes from the gap in r²SCAN on this structure.", "The remaining notes are on the crystal's structure and ground state.", "The crystal lies 52 meV per atom above another structure of this formula, a measured one (COD 1528697) in space group Pnma."]}, "run_times": {"this_property": ["HSE06 single point with band energies (6 atoms, 72 k-points, bands at 3 k-points): 13 s on 16 vCPUs (AMD EPYC).", "r²SCAN+SOC single point with band energies (6 atoms, 72 k-points, with a search for the band edges over many further k-points): 9 s on 16 vCPUs (AMD EPYC).", "Together these used 5.9 vCPU-minutes.", "Of these, the runs added for a study of the band edges with spin–orbit coupling (methods run: r²SCAN+SOC) used 2.4 vCPU-minutes.", "A calculation may also rest on runs that weren't added for it."]}}